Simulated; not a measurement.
{"formula": "Sc2CoNi2", "space_group": "Immm", "property": "altermagnetism and spin splitting", "method": {"name": "r²SCAN", "program": "dft", "known_error": "Its classing of a given order agreed with a second analysis for all 137 antiferromagnets in our tests, so it is as sure as the calculated order and structure."}, "notes": ["The remaining notes are on the crystal's structure and ground state.", "r²SCAN puts the magnetic metals Cr, Fe and Co too low in energy beside many of their compounds, so one that has been made can seem unstable, most of all where that element is among its competing phases.", "r²SCAN can give a metal moments that are too large, or that the real one lacks, and can choose the wrong order."], "values": {"is_altermagnet": false, "largest_spin_moment_within_a_sphere_μB": 1.81}, "structure": {"cell": {"a": 4.002, "b": 4.891, "c": 7.793}, "sites": [["Sc", "4i", 0, 0, 0.3028], ["Co", "2b", 0, 0.5, 0.5], ["Ni", "4g", 0, 0.2562, 0]], "relaxed_in": "r²SCAN", "starting_structure": "a calculated one from the Alexandria database"}, "ground_state": {"method": "r²SCAN", "program": "dft", "energy_above_hull_meV_per_atom": 85, "magnetic_order": "antiferromagnetic"}, "notes_on_the_results": {"notes": ["In the calculated order, spins are parallel out to 4.89 Å, and opposed in half of the Co–Co pairs at 5.02 Å and in none at 6.32 Å. The real crystal's pattern can be another.", "It isn't an altermagnet, since a translation takes one spin's atoms to the other's, which makes the two spins' bands the same at every k-point. None of the orders that were searched is one."]}}